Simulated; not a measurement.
{"material": "amorphous Al₇₉Zr₂₁ oxynitride with 25% N", "nominal_atomic_percent": {"Al": 32.55, "N": 14.7, "O": 44.09, "Zr": 8.65}, "how_its_cells_were_made": "The learned potential PET-MAD-S 1.6 cooled 6 melts of about 101 atoms (starting temperature 3600 to 4100 K) at 79 to 91 K/ps, with its pressure corrected to DFT's, to 45% of their starting temperature, and then to 300 K in a few ps. VASP, in r²SCAN+rVV10 without spin, then relaxed each glass's atoms and volume at 0 K. Springs kept the hot anions from pairing. So fast a quench leaves more disorder than a real glass has, and the composition may really crystallise or unmix.", "cell": "Number 2 of 6. One cell's values scatter about the glass's.", "atoms_in_the_cell": {"Al": 33, "N": 15, "O": 45, "Zr": 9}, "structure": {"method": "A learned potential's quench, last relaxed in r²SCAN+rVV10 by our DFT code.", "cubic_cell_side_angstrom": 10.542, "positions_angstrom": {"Al": [[0.62, 2.92, 4.44], [4.56, 9.81, 10.22], [4.6, 7.99, 3.62], [7.31, 10.17, 3.44], [7.66, 3.04, 7.41], [7.04, 0.03, 9.17], [7.19, 10.51, 6.28], [2.68, 8.77, 8.8], [3.01, 7.34, 1.08], [1.56, 1.43, 7.08], [5.37, 5.4, 8.2], [4.97, 1.92, 10.32], [8.32, 2.37, 4.76], [7.0, 7.74, 7.73], [2.96, 10.05, 4.82], [0.6, 0.62, 3.04], [6.63, 5.57, 0.61], [9.07, 0.54, 0.98], [5.32, 1.72, 4.66], [6.88, 8.74, 1.31], [10.12, 10.23, 5.47], [0.48, 9.12, 0.54], [2.04, 2.73, 9.46], [2.6, 3.94, 6.91], [1.46, 3.5, 2.06], [8.2, 2.82, 10.4], [0.54, 7.38, 7.3], [1.01, 5.84, 4.59], [4.24, 0.81, 7.45], [4.36, 10.41, 2.46], [4.05, 4.63, 0.56], [8.99, 7.08, 10.14], [1.41, 8.29, 3.31]], "N": [[2.3, 7.6, 7.52], [6.92, 1.39, 3.77], [0.46, 4.46, 3.39], [0.22, 0.1, 1.4], [5.82, 9.16, 2.81], [4.34, 0.61, 0.84], [10.29, 6.55, 8.76], [8.33, 9.7, 4.94], [7.46, 9.52, 7.77], [8.1, 3.96, 3.65], [10.45, 6.17, 6.04], [8.58, 0.91, 9.72], [5.37, 3.58, 4.39], [7.76, 6.69, 6.36], [1.02, 9.86, 4.3]], "O": [[6.47, 4.35, 7.29], [4.12, 8.69, 5.26], [1.15, 9.33, 9.43], [10.42, 7.15, 3.52], [5.48, 0.71, 6.15], [3.89, 10.01, 8.58], [5.2, 6.39, 4.58], [5.65, 1.2, 8.8], [1.55, 2.1, 3.12], [5.34, 7.11, 7.61], [2.74, 0.28, 6.4], [3.08, 4.14, 2.05], [7.92, 6.51, 3.74], [1.41, 7.96, 1.5], [8.59, 3.87, 6.07], [3.67, 3.13, 10.18], [10.02, 6.05, 0.74], [6.28, 9.38, 10.3], [7.84, 1.62, 6.42], [1.36, 2.87, 6.02], [8.0, 4.5, 0.93], [9.91, 1.6, 4.34], [8.66, 2.17, 1.5], [3.57, 8.36, 10.35], [8.08, 9.92, 1.87], [1.54, 4.15, 8.42], [7.69, 6.59, 8.97], [5.51, 4.71, 1.81], [7.46, 7.11, 0.96], [3.87, 5.06, 7.41], [5.34, 5.34, 9.96], [3.99, 0.8, 3.94], [3.2, 2.33, 7.69], [3.15, 9.16, 2.98], [10.45, 0.74, 6.82], [2.75, 5.86, 0.13], [4.09, 6.8, 2.32], [8.57, 3.61, 8.82], [1.02, 3.46, 0.34], [2.65, 4.94, 5.3], [1.1, 1.37, 8.84], [2.28, 7.08, 4.32], [9.43, 8.78, 10.28], [10.17, 8.82, 6.75], [6.44, 2.66, 0.28]], "Zr": [[9.23, 5.44, 2.57], [6.83, 3.03, 2.37], [4.05, 4.94, 3.64], [10.04, 10.38, 8.61], [8.99, 5.46, 7.48], [6.94, 5.12, 5.03], [3.64, 6.91, 6.26], [0.93, 5.39, 9.93], [9.04, 7.62, 5.08]]}}, "density": {"method": "The volume that VASP's r²SCAN+rVV10 gave after the learned potential's quench.", "known_error": "It was 4% from the measured density (root mean square) in 45 oxide glasses and dense films.", "g_per_cm3": 3.74}, "thermal_conductivity": {"method": "Calculated by the harmonic theory of Allen and Feldman, in r²SCAN+rVV10 without spin, by our plane-wave PAW DFT code. That relaxed the cell's atoms again at its volume, to 0.003 eV/Å, and found its force constants by perturbation theory, at 500 eV and Γ. They were interpolated to 4×4×4 wavevectors, with the long-ranged forces of the Born charges. A mode's diffusivity sums its couplings to the others by the heat flux, and we gave that sum's delta function a Gaussian's standard deviation of 1.4 meV, which is four spacings of the lower half of the modes. The modes have Bose–Einstein statistics, and the structure is frozen at every temperature. Anharmonicity, the long free paths of sound waves, any electrons' heat and a film's interfaces are left out.", "known_error": "It usually reads low, and it failed its check on films. For about 55 bulk oxide glasses at room temperature, it gave a median 0.8 of the measured value, and 0.65 to 1.1 for eight in ten. About a quarter of those were measured as diffusivities, which we multiplied by our own heat capacities. For 19 oxide and nitride films the median was 0.8 too, but that range was 0.5 to 1.6, and it predicted the changes between one laboratory's films no better than assuming none. In–Zn and In–Ga–Zn oxides read 0.45 to 0.75, and no oxide of Hf or Zr could be checked. Other temperatures are nearly unchecked, and the cold values can be much lower still, as Si₃N₄'s was at 100 K.", "cautions": ["Some of these results are doubtful; see the notes after them."], "at_300_k_w_per_m_k": 1.23, "along_x_y_and_z_at_300_k_w_per_m_k": [1.11, 1.23, 1.34], "by_temperature_w_per_m_k": {"100 K": 0.497, "150 K": 0.759, "200 K": 0.963, "250 K": 1.11, "300 K": 1.23, "400 K": 1.37, "500 K": 1.46, "600 K": 1.51}, "notes_on_the_results": {"cautions": ["In this cell, halving or doubling the Gaussian changes the value at 100 K by 13%."]}}, "dielectric_response": {"method": "Perturbation theory in r²SCAN+rVV10 by our DFT code, on a shifted 2×2×2 mesh, with the ions' part from the harmonic modes at Γ. One soft mode can dominate that part in a cell.", "known_error": "These weren't themselves checked against measurements. In 356 oxide cells both constants were a median 2% above those of a method in VASP, whose static constant erred by about 25% against measured oxides. That one was 1.6 to 1.8 times too high for five of nine films with much La or Zr, and only 0.4 to 0.6 of the four highest measured constants, those of Nb₂O₅, SrTa₂O₆, LaLuO₃ and a bismuth borate.", "electronic_dielectric_constant": 3.73, "static_dielectric_constant": 11.3, "mean_born_charges_e": {"Al": 2.78, "N": -2.5, "O": -2.09, "Zr": 4.45}}, "run_times": ["r²SCAN+rVV10 relaxation, perturbation theory with a field and Allen–Feldman sums in our DFT code (102 atoms): 367 s on 16 vCPUs (AMD EPYC)."]}